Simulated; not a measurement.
{"formula": "SiC", "space_group": "F-43m", "property": "point defect", "of": {"defect": "Ru on C's site"}, "method": {"name": "HSE06 supercell at one k-point, with the atoms relaxed from where r²SCAN left them after a search in PBEsol, and corrected for its size, with r²SCAN's changes of energy in a larger supercell of 144 atoms", "program": "VASP 6.6.1, with our DFT code for the band gap and the permittivities, and pydefect 0.10.1 for the correction", "known_error": "Twelve levels of V to Ni in five semiconductors, none an oxide or halide, lay 0.2 eV too near the valence band on average and up to 0.75; those tests had no larger supercell, no relaxation in the hybrid and no 4d or 5d guest. This method failed a later check on impurities of many sorts, though it would have passed without the cases in Ge. It missed 11 of 52 measured levels, and we allowed at most a fifth. With each missed one put at a band edge, it was off by 17% of the gap on average, and a guess of mid-gap by 24%. That leaves out 54 more, which it hadn't settled or hadn't been run for. Of the 33 in hosts other than Ge it missed 2, and was off by 9%, against that guess's 24%."}, "notes": ["Where Ru has a partly filled d or f shell, its levels are less sure, since its starting structures and spins come from semilocal functionals, and a hybrid too can misplace such a shell.", "Each charge's spin was chosen at a k-point that splits degenerate levels, and in PBEsol unless another came close there, so a higher one may be the true one. Only the nearest neighbours are listed, so longer bonds may be left out.", "The remaining notes are on the crystal's structure and ground state.", "The gap in r²SCAN is typically 20 to 30% too narrow, by our tests."], "caution": "Some of these results are doubtful; see the notes after them.", "values": {"host_band_gap_eV": 2.23, "stable_charges": [2, 1, 0], "transition_levels": [{"charges": "+2/+1", "above_valence_band_eV": 0.61, "below_conduction_band_eV": 1.62}, {"charges": "+1/0", "above_valence_band_eV": 0.93, "below_conduction_band_eV": 1.3}], "capture_of_a_carrier": {"charge_before": 1, "captures": "electron", "zero_phonon_line_eV": 1.3, "relaxation_energy_eV": 0.83, "mean_phonon_energy_meV": 44, "huang_rhys_factor": null, "classical_barrier_to_nonradiative_capture_eV": 0.07, "emission_peak_if_radiative_eV": null, "emission_width_at_300_K_eV": null}}, "structure": {"cell": {"a": 4.356}, "sites": [["Si", "4a", 0, 0, 0], ["C", "4c", 0.25, 0.25, 0.25]], "relaxed_in": "r²SCAN", "starting_structure": "a measured one from the Crystallography Open Database"}, "ground_state": {"method": "r²SCAN", "program": "our DFT code", "energy_above_hull_meV_per_atom": 0, "magnetic_order": "none"}, "notes_on_the_results": {"notes": ["Charges from +4 to −4 were calculated, in a supercell of 72 atoms whose images lie 9.7 Å apart. There, at one mean-value k-point, away from Γ, VASP relaxed 27 defect structures with PBEsol, and then, with r²SCAN, the best at each charge that the defect held. A relaxation stops, often at its first step in the second functional, once it is predicted to gain under 4 meV more in the first or 8 meV in the second, and that gain is counted. One that runs out of steps may have up to 50 meV left. The size correction (after Kumagai and Oba) uses a static permittivity of 9.8.", "VASP then relaxed the perfect cell and seven of the defect's structures in HSE06, on the same lattice. The perfect cell's atoms hardly moved. The valence-band top is the perfect cell's highest level, moved by r²SCAN's step from its k-point to the true top, and the gap of 2.2 eV is HSE06's by our DFT code.", "With r²SCAN, VASP also relaxed the states that are stable or nearly so in a larger supercell, of 144 atoms whose images lie 12.7 Å apart, and corrected them likewise. That changed their energies by +0.01 eV at +3, −0.04 eV at +2, −0.02 eV at +1 and +0.02 eV at 0. HSE06 wasn't run in that cell, and its energies at those charges are given the same changes.", "As the Fermi level rises through the gap, the defect's charge goes from +2 to +1, then 0. (+2/+1) lies 0.61 eV above the valence-band top and 1.62 eV below the conduction-band bottom. (+1/0) lies 0.93 eV above the valence-band top and 1.30 eV below the conduction-band bottom. No negative state was found to be stable in the gap (though the crossing (0/−1) lies only 0.42 eV inside the conduction band).", "Counting from the valence-band top, the study from r²SCAN's energies, in the same gap, has (+2/0) at 0.76 eV.", "At a charge of 0, it has 4 Si at 2.17 Å, where C had 4 Si at 1.89 Å. At a charge of +1, with one unpaired electron and 78% of the atoms' spin on one Ru, it has 3 Si at 2.15 to 2.18 Å and 3 C at 2.33 to 2.41 Å, where C had 4 Si at 1.89 Å (of which 1 Si is now 2.65 Å away), and lies 1.0 Å off the site. At a charge of +2, with two unpaired electrons and 78% of the atoms' spin on one Ru, it has 4 Si at 2.21 to 2.68 Å and 3 C at 2.37 Å, where C had 4 Si at 1.89 Å, and lies 0.9 Å off the site.", "The defect's own relaxation in HSE06 gained 0.05 eV at +4, 0.03 eV at +3, 0.02 eV at +2, 0.02 eV at +1, 0.01 eV at 0, 0.02 eV at −1 and 0.02 eV at −2.", "At a charge of +1 the defect can capture an electron from the conduction-band bottom, which frees 1.30 eV. The atoms then move, by 10.1 amu^½ Å in mass-weighted distance, and give 0.83 eV to phonons, so the emission peaks at 0.47 eV. Of that relaxation, 0.11 eV is the correction for the cell's size, mostly for the ions' polarisation beyond it. The motion and its forces are only those within the cell. By the forces that set off that motion, the phonons' mean energy is 44 meV, and so the Huang–Rhys factor is 19. That makes the band 0.45 eV wide at half its height in the cold, and 0.54 eV at 300 K. The two states' parabolas cross 0.07 eV up, which is the classical barrier to capture without light. Any error in HSE06's gap passes into these energies. Stiff modes rule the phonons' mean energy, and far softer ones the atoms' motion, so that Huang–Rhys factor can't be trusted. This isn't the light of a transition within Ru's own d or f shells, which wasn't calculated. By these energies so much of what the capture frees goes to phonons that it would hardly give light, so its peak and width are only for information. In our one test, HSE06 put the emission of C in GaN 0.6 eV too low.", "The functionals r²SCAN and HSE06 agree that this defect can turn positive (a donor level), but not on its charges: in r²SCAN it is stable at a charge of +2 and 0; in HSE06 at +2, +1 and 0. A level counts here however deep it is, and needn't dope the crystal. Further charges may be stable in r²SCAN. No level has a value in two of them. These results aren't independent: the hybrid starts from r²SCAN's structures and spins and tries no other charge, and r²SCAN takes HSE06's band edges. The defect wasn't calculated in DD-RSH-CAM.", "Across a series of dopants on C's site in this crystal, r²SCAN, HSE06 and DD-RSH-CAM only partly agree on the trend of the levels that all three give as values. Among 7 dopants, 14 pairs of those levels have the same charges and lie at least 5% of the gap apart in some functional, and all three put 10 of these pairs in the same order. That leaves out any level that one of them doesn't settle, on which they may agree less. On whether a dopant can turn positive, negative, both or neither anywhere in the gap, they agree for 7 of the 7 whose stable charges all three give."]}, "run_times": {"this_property": ["Our DFT code, r²SCAN single point (2 atoms, 432 k-points): 3 s on 4 vCPUs (AMD EPYC).", "Our DFT code, HSE06 single point with band energies (2 atoms, 432 k-points, bands at 1 k-point): 4 s on 16 vCPUs (AMD EPYC).", "Our DFT code, r²SCAN single point with band energies (2 atoms, 10×10×10 k-mesh, bands at 4 k-points): 3 s on 4 vCPUs (AMD EPYC).", "Our DFT code, r²SCAN DFPT Γ-point phonons, permittivity and Born charges with their ground state (2 atoms, 432 k-points, further k-points of its own for the field's response): 5 s on 4 vCPUs (AMD EPYC).", "pydefect, finite-size charge corrections, 40 runs: 1 to 3 s each on 4 vCPUs (AMD EPYC), summing to 80 s.", "Its runs, timed or not, include those on the perfect crystal, and the semilocal search for the defect's structures."]}}